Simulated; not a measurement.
{"formula": "InN", "space_group": "P6_3mc", "property": "relaxed structure and ground state", "method": {"name": "PBE", "program": "dft", "in_general": "The crystal is relaxed with density functional theory in a plane-wave PAW code, using PBE, a GGA functional, with spin. DFT starts from a learned potential's guess (PET-MAD or PET-OMat) where that lies near the starting structure, and from the starting structure too where the guess goes far. A few collinear magnetic orders are tried wherever a moment survives, and the relaxation keeps the starting symmetry unless such an order lowers it. All this is at 0 K, for perfectly ordered crystals, without zero-point energy, spin–orbit coupling, a Hubbard U or long-range dispersion forces."}, "values": {"volume_Å3_per_atom": 16.06, "density_g_per_cm3": 6.66, "formation_energy_eV_per_atom": 0.118, "band_gap_eV": 0.0, "magnetic_order": "none"}, "structure": {"cell": {"a": 3.58, "c": 5.787}, "sites": [["In", "2b", "1/3", "2/3", 0], ["N", "2b", "1/3", "2/3", 0.3788]], "relaxed_in": "PBE", "starting_structure": "a measured one from the Crystallography Open Database", "before_relaxation": {"space_group": "P6_3mc", "cell": {"a": 3.533, "c": 5.693}, "sites": [["In", "2b", "1/3", "2/3", 0], ["N", "2b", "1/3", "2/3", 0.375]]}}, "measured": ["Measured at an unlisted temperature: a = 3.533 Å and c = 5.693 Å (Juza and Hahn, Zeitschrift für anorganische und allgemeine Chemie, 1938; COD 1010169). Cells that old were often given in kX units, and so may be 0.2% too short. The relaxed volume is 4.4% larger. In the measured cell, the relaxed fractional coordinates put every atom within 0.02 Å of its measured place."], "notes_on_the_results": {"notes": ["Relaxed InN: space group P6_3mc, 4 atoms in the primitive cell, 16.06 Å³ per atom, 6.66 g/cm³", "Neighbours: In has 4 N (3 at 2.18 and 1 at 2.19 Å) [InN₄ tetrahedron]. N has 4 In (3 at 2.18 and 1 at 2.19 Å). The shortest In–In distance is 3.56 Å.", "Formation energy: 0.118 eV per atom, from tetragonal In (space group I4/mmm) and N₂ molecules.", "Magnetism: no moments survive from a start with parallel spins.", "Band gap (PBE): none, or under 0.05 eV, as the valence and conduction bands touch or nearly do. The density of states at the Fermi level, averaged over about 0.1 eV, is under 0.02 per eV per atom."]}, "run_times": {"this_calculation": ["PBE single point, 3 runs (4 atoms): from 1 s (600 k-points, light settings) to 3 s (196 k-points, spin-polarised) on 4 vCPUs, summing to 6 s.", "PBE relaxation, 2 runs (4 atoms, 4 steps): 7 s (847 k-points) and 33 s (4,332 k-points) on 4 vCPUs (Intel Xeon).", "PBE single point with band energies, 3 runs (4 atoms, 847 k-points): from 2 s (bands at 3 k-points) to 11 s (bands at 808 k-points) on 4 vCPUs (AMD EPYC), summing to 17 s.", "Together these used 4.2 vCPU-minutes."]}}